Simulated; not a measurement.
{"formula": "AgMgF3", "space_group": "Pm-3m", "property": "spin–orbit splittings at the band edges", "method": {"name": "r²SCAN with spin–orbit coupling", "program": "dft", "known_error": "In our tests on 11 semiconductors with no atom heavier than tellurium, r²SCAN's split-off energies were typically 5% under the measured ones (in Carrier and Wei, arXiv:cond-mat/0403409), while its gaps are usually too narrow, and its spin splittings have had only one test against measurement (Sakano et al., arXiv:1205.3005)."}, "notes": ["The bands, and so the gap, were made self-consistent with spin–orbit coupling, with no atom moved.", "The crystal has an inversion, which with time reversal keeps every level twofold, so no band's spins are split.", "The remaining notes are on the crystal's structure and ground state.", "r²SCAN puts Cu's and Ag's filled d levels too high, so such a compound's gap is typically 1 to 2 eV too narrow, and can close."], "values": {"r²SCAN_gap_without_the_coupling_eV": 2.7, "r²SCAN_gap_with_the_coupling_eV": 2.53, "valence_top_at": "M", "conduction_bottom_at": "Γ", "valence_spin_splitting_meV": 0, "valence_spin_splitting_coefficient_α_eV_Å": 0, "conduction_spin_splitting_meV": 0, "conduction_spin_splitting_coefficient_α_eV_Å": 0}, "structure": {"cell": {"a": 3.911}, "sites": [["Ag", "1a", 0, 0, 0], ["Mg", "1b", 0.5, 0.5, 0.5], ["F", "3c", 0, 0.5, 0.5]], "relaxed_in": "r²SCAN", "starting_structure": "a calculated one from the Alexandria database"}, "ground_state": {"method": "r²SCAN", "program": "dft", "energy_above_hull_meV_per_atom": 15, "magnetic_order": "none"}, "notes_on_the_results": {"notes": ["Without the coupling, neither edge is a threefold level that lies clear of the other bands, so no split-off energy is given.", "The remaining notes are on the crystal's structure and ground state.", "The crystal lies 15 meV per atom above another structure of this formula, one from the Materials Project in space group R-3c."]}, "run_times": {"this_property": ["r²SCAN+SOC single point with band energies (5 atoms, 128 k-points, with a search for the band edges over many further k-points): 6 s on 4 vCPUs (AMD EPYC)."]}}